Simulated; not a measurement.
{"formula": "Tl2TiF6", "space_group": "P-3m1", "property": "orbital make-up of the electronic states", "method": {"name": "r²SCAN, with Löwdin's projections of the states", "program": "our DFT code", "known_error": "In our tests on 61 crystals, our DFT code and VASP agreed within 0.05 eV on a centre and 1 point on a share nine times in ten, but another choice of orbitals often changes a share by 10 to 60% of itself, and typically moves a centre by 0.1 eV, or by 0.3 for an early metal's d and 0.7 for a metal's p."}, "notes": ["Our DFT code projects the states on free atoms' orbitals, made orthogonal by Löwdin's method, and our own script averages over energy, so counts and shares are approximate.", "A shell's centre is the mean energy of the middle 80% of its filled states, over all its element's atoms, and its marks are the means around their 10% and 90% points. Its count includes its share of the bonds, so a formally empty shell has one too.", "What a shell has below the lowest energy that is counted, as in the 2s bands of N, O and F, is left out, so its count can be short.", "Energies are from the valence-band top, and states are counted down to −12 eV, or −17 for Tl 6s. A shell may have gaps between its marks, so its centre is a mean and needn't be a level. Weight in a distant band can pull a mark far out, and the centre too.", "The shares of the highest filled and the lowest empty state are means over any states that are degenerate with them. Those within 0.3 eV can differ, since a flatter band nearby can outweigh that state.", "The rest of the states lies in shells that aren't named, such as most elements' outer s, or in no orbital, as between the atoms. Most metals' empty p shells aren't projected on, so their neighbours' counts and shares take in part of that weight.", "These states are calculated without spin–orbit coupling, which would split Tl 6p.", "The remaining notes are on the crystal's structure and ground state.", "The gap of a halide in r²SCAN is typically 25 to 35% too narrow, by our tests."], "values": {"filled_shells": {"Tl 6s": {"electrons_per_atom": 1.9, "centre_eV": -1.25, "lower_mark_eV": -4.3, "upper_mark_eV": -0.1}, "Tl 6p": {"electrons_per_atom": 0.4, "centre_eV": -3.06, "lower_mark_eV": -4.3, "upper_mark_eV": -1.3}, "Ti 3d": {"electrons_per_atom": 1.7, "centre_eV": -3.77, "lower_mark_eV": -4.4, "upper_mark_eV": -2.7}, "F 2p": {"electrons_per_atom": 5.5, "centre_eV": -2.55, "lower_mark_eV": -4.0, "upper_mark_eV": -1.4}}, "shares_within_0.3_eV_of_the_valence_band_top_percent": {"Tl 6s": 64, "F 2p": 33, "Ti 3d": 1, "Tl 6p": 1, "the rest": 1}, "shares_within_0.3_eV_of_the_conduction_band_bottom_percent": {"Ti 3d": 82, "F 2p": 14, "Tl 6p": 2, "the rest": 2}, "shares_of_the_highest_filled_state_percent": {"Tl 6s": 66, "F 2p": 33, "Tl 6p": 1, "the rest": 1}, "shares_of_the_lowest_empty_state_percent": {"Ti 3d": 81, "F 2p": 12, "Tl 6p": 5, "the rest": 2}}, "structure": {"cell": {"a": 5.923, "c": 4.777}, "sites": [["Tl", "2d", "1/3", "2/3", 0.311], ["Ti", "1a", 0, 0, 0], ["F", "6i", 0.1515, 0.8485, 0.7797]], "relaxed_in": "r²SCAN", "starting_structure": "a calculated one from the Materials Project"}, "ground_state": {"method": "r²SCAN", "program": "our DFT code", "energy_above_hull_meV_per_atom": 0, "magnetic_order": "none"}, "run_times": {"this_property": ["Our DFT code, r²SCAN single point with density of states (9 atoms, 150 k-points, 1,452-point k-mesh for the density of states): 7 s on 16 vCPUs (AMD EPYC)."]}}